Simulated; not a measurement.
{"formula": "BiCu6O8Br", "space_group": "Fm-3m", "property": "magnetic ground state among collinear orders", "method": {"name": "r²SCAN", "program": "dft", "known_error": "On oxides and halides that come out as metals without a U in our tests, it told rightly whether a magnet has a net moment or is an antiferromagnet in 25 of 44, and gave moments to 32 of 38 that have no magnetic order. Its competing phases and elements may have used any of our builds. Put on one zero, their energies agreed within 0.13 meV per atom in nine of ten, but about one magnetic run in fifty ended in another state."}, "notes": ["The moments are spins alone, and a site's is that within a sphere whose radius is about 0.4 of its atom's shortest bond.", "The values with spin–orbit coupling rest on a further run, with no atom moved and the spins started along c. All the others leave it out.", "Without a U, r²SCAN can turn an insulating oxide or halide with moments into a metal.", "r²SCAN can give a metal moments that are too large, or that the real one lacks, and can choose the wrong order."], "caution": "Some of these results are doubtful; see the notes after them.", "values": {"magnetic_order": "antiferromagnetic", "kind_of_order_is_decided_in_this_method": true, "net_moment_μB_per_formula_unit": 0.0, "site_moments_μB": {"Cu": [0.57, -0.57], "O": [0.07, -0.07]}, "with_spin_orbit": {"sizes_of_spin_moments_μB": {"Cu": 0.57}}, "without_it_on_the_same_k_points": {"sizes_of_spin_moments_μB": {"Cu": 0.57}}, "list_of_orders": [{"order": "spins opposed in half of the Cu–Cu pairs at 3.27 Å, all at 4.63 Å and half at 5.67 Å", "energy_meV_per_magnetic_atom": -50}, {"order": "the ground state's order (spins opposed in 2/3 of the Cu–Cu pairs at 3.27 Å, 4/9 at 4.63 Å and 1/3 at 5.67 Å)", "energy_meV_per_magnetic_atom": -49}, {"order": "spins opposed in 2/3 of the Cu–Cu pairs at 3.27 Å, 1/3 at 4.63 Å and 2/3 at 5.67 Å", "energy_meV_per_magnetic_atom": -48}, {"order": "spins opposed in 2/3 of the Cu–Cu pairs at 3.27 Å, 1/3 at 4.63 Å and 1/3 at 5.67 Å", "energy_meV_per_magnetic_atom": -45}, {"order": "parallel spins", "energy_meV_per_magnetic_atom": 0}]}, "structure": {"cell": {"a": 9.241}, "sites": [["Bi", "4a", 0, 0, 0], ["Cu", "24d", 0, 0.25, 0.25], ["Br", "4b", 0.5, 0.5, 0.5], ["O", "32f", 0.1417, 0.1417, 0.1417]], "relaxed_in": "r²SCAN", "starting_structure": "a calculated one, made by putting other elements into a structure from the Materials Project or the Crystallography Open Database and relaxing it with the learned potential PET-OMat"}, "ground_state": {"method": "r²SCAN", "program": "dft", "energy_above_hull_meV_per_atom": 0}, "notes_on_the_results": {"notes": ["By their coarse meshes of k-points, the list's energies can be several meV off.", "Spins are opposed in 2/3 of the Cu–Cu pairs at 3.27 Å and in 4/9 at 4.62 Å.", "This is the lowest state found from 11 collinear starts. The list's distances and energies, per Cu, are from rougher runs with fewer k-points, on the structure relaxed from parallel spins. With the two compared states relaxed and with the full k-points, this state lies 56 meV per Cu below parallel spins. The order that is lowest in the list ends 3.6 meV per Cu above this one. The list leaves out further states, from −44 up.", "In its magnetic order, a distortion shifts atoms by up to 0.06 Å, which is averaged out in the structure that is given."]}}